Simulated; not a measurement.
{"formula": "AgHg2I", "space_group": "R3m", "property": "effective masses", "method": {"name": "r²SCAN+rVV10 without spin–orbit coupling or phonons, as the bare bands' conductivity masses, averaged over each edge's carriers at 300 K", "program": "The DFT code and BoltzTraP2 26.3.1", "known_error": "In our tests against HSE06 with spin–orbit coupling, r²SCAN's mean masses were 8% off for the electrons of 12 semiconductors and 13% off for the holes of nine, which were mostly too light."}, "notes": ["A carrier's mass is the harmonic mean over directions.", "The distance to the next band is the least at one k-point, among the states within 0.1 eV of the edge.", "Spin–orbit coupling on its heavy atoms can change the masses markedly.", "Coordinates of k are in the reciprocal axes of the conventional cell.", "The remaining notes are on the crystal's structure and ground state.", "The ground state's two gaps alone don't show whether spin–orbit coupling has inverted the bands.", "r²SCAN+rVV10 puts Cu's and Ag's filled d levels too high, so such a compound's gap is typically 0.6 to 1.1 eV too narrow, and can close.", "With spin–orbit coupling a gap in r²SCAN+rVV10 is usually too narrow, unless the bands are inverted, so it needn't be nearer the real one than the gap without."], "caution": "The crystal's structure or ground state is in some doubt; see the notes after the results.", "structure": {"cell": {"a": 4.897, "c": 19.727}, "sites": [["Ag", "3a", 0, 0, 0], ["Hg", "3a", 0, 0, 0.143], ["Hg", "3a", 0, 0, 0.8538], ["I", "3a", 0, 0, 0.6564]], "relaxed_in": "r²SCAN+rVV10", "starting_structure": "a calculated one from the Alexandria database"}, "values": {"electron_mass_mₑ": 0.67, "electron_masses_by_direction_mₑ": {"in the ab plane": 0.5, "along c": 2.4}, "electron_density_of_states_mass_mₑ": 2.4, "effective_density_of_conduction_states_at_300_K_per_cm3": 9.2e+19, "conduction_bottom_at": "near k = (0.32, 0.32, 0)", "distance_to_the_next_conduction_band_eV": 0.93, "hole_mass_mₑ": 0.2, "hole_masses_by_direction_mₑ": {"in the ab plane": 0.35, "along c": 0.11}, "hole_density_of_states_mass_mₑ": 0.22, "effective_density_of_valence_states_at_300_K_per_cm3": 2.6e+18, "valence_top_at": "Γ", "distance_to_the_next_valence_band_eV": 1.82}, "ground_state": {"method": "r²SCAN+rVV10", "program": "dft", "energy_above_hull_meV_per_atom": 120, "magnetic_order": "none"}, "notes_on_the_results": {"notes": ["The remaining notes are on the crystal's structure and ground state.", "Another structure of this formula, one from Alexandria in space group Cm, lies 52 meV per atom below the crystal."]}, "run_times": {"this_property": ["r²SCAN+rVV10 single point with band energies, 5 runs (4 atoms, 196 k-points): from 6 s (bands at 1 k-point) to 40 s (bands at 269 k-points) on 4 vCPUs (Intel Xeon), summing to 1.9 min.", "r²SCAN+rVV10 single point with band energies, 2 runs (4 atoms, 196 k-points, bands at 320 k-points): 10 to 13 s each on 16 vCPUs (Intel Xeon).", "BoltzTraP2, band interpolation and Boltzmann transport (4 atoms, 2 bands, 621 irreducible k-points): 39 s on 4 vCPUs (AMD EPYC).", "Together these used 16 vCPU-minutes."]}}